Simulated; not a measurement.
{"formula": "BaY2F8", "space_group": "P4/mmm", "property": "lattice thermal conductivity", "of": {"temperature_K": 600}, "method": {"name": "the phonons' Boltzmann equation with three-phonon, four-phonon and isotope scattering, and wave-like tunnelling between branches, on forces from r²SCAN", "program": "The DFT code, phono3py 4.13 and FourPhonon 1.3, with our own scripts for the force constants", "known_error": "In our tests near 300 K, some in PBEsol, crystals that were too anharmonic for this method or had imaginary modes came out at 0.3 to 4 times the measured value."}, "notes": ["The crystal is taken as perfectly ordered, and any mixing of its elements on one kind of site, as in a solid solution, would usually lower the conductivity, and greatly if their masses differ widely.", "Wavevectors q are in the reciprocal axes of the conventional cell.", "The remaining notes are on the crystal's structure and ground state.", "The gap of a halide in r²SCAN is typically 25 to 35% too narrow, by our tests."], "caution": "Some of these results are doubtful; see the notes after them.", "values": {"conductivity_W_per_m_K": null}, "structure": {"cell": {"a": 5.391, "c": 6.305}, "sites": [["Ba", "1a", 0, 0, 0], ["Y", "2e", 0, 0.5, 0.5], ["F", "8r", 0.2465, 0.2465, 0.2996]], "relaxed_in": "r²SCAN", "starting_structure": "a calculated one from the Alexandria database"}, "ground_state": {"method": "r²SCAN", "program": "dft", "energy_above_hull_meV_per_atom": 104, "magnetic_order": "none"}, "notes_on_the_results": {"notes": ["The conductivity isn't settled, since at 600 K the calculated widths of its phonons are on average 9.2% of their frequencies, and we trust this perturbation theory only up to 8%. The fitted force constants give no imaginary phonon.", "The solution itself came to 2.36 W/(m K), as a mean over directions. That and the figures below may be far off, and count as no values. In our tests, crystals that were too anharmonic mostly came out at 0.4 to 0.9 times their measured conductivities, but CuI at 4 times. The force constants were fitted to the forces in 80 randomly displaced supercells, with Born charges found by perturbation theory with r²SCAN.", "By direction, the solution came to 2.61 W/(m K) in the plane of a and b, and 1.88 along c.", "The heat capacity is 2.40 MJ/(m³ K). In displacements as large as classical thermal motion's, the cubic forces are 26% of the harmonic ones. The strongest bonds set that figure, which says little of a loosely held atom. Over all the modes, most of which carry little heat, the phonons' widths are on average 9.2% of their frequencies. Four-phonon collisions make 11% of the scattering of those that carry the heat.", "Half of the heat is carried by phonons below 55 cm⁻¹, and nine tenths below 227, in a spectrum that reaches 459. Half is carried by free paths of over 6.7 nm, in modes that hold 1.4% of the heat capacity. Half is carried by phonons that are faster than 2.7 km/s, and half by those that live longer than 3.0 ps. These medians follow whichever modes still carry the heat, so more scattering can raise them.", "By frequency, in steps of 50 cm⁻¹ from zero, the shares of the heat are 46, 23, 9, 9, 5 and 4%, with 4% above 300. By branch, counted from the lowest at each wavevector, the first 6 carry 18, 25, 22, 2, 2 and 3%, and the other 27 together 27%.", "These are the 8 modes with the largest shares of the heat on this mesh of 729 wavevectors, each with its number of equivalent wavevectors, its frequency, speed and lifetime, and their joint share: branch 3 at q = (1/9, 0, 0), ×4, 39 cm⁻¹, 5.5 km/s, 15 ps, 5.8%; branch 2 at q = (1/9, 0, 1/9), ×8, 29 cm⁻¹, 3.1 km/s, 21 ps, 4.2%; branch 3 at q = (1/9, 0, 1/9), ×8, 46 cm⁻¹, 5.0 km/s, 8.2 ps, 4.2%; branch 3 at q = (0, 0, 1/9), ×2, 30 cm⁻¹, 5.0 km/s, 27 ps, 3.5%; branch 2 at q = (1/9, 0, 0), ×4, 21 cm⁻¹, 2.8 km/s, 26 ps, 2.7%; branch 1 at q = (1/9, 0, 0), ×4, 18 cm⁻¹, 2.5 km/s, 25 ps, 2.1%; branch 2 at q = (1/9, 1/9, 1/9), ×8, 34 cm⁻¹, 2.9 km/s, 13 ps, 2.0%; branch 2 at q = (1/9, 1/9, 0), ×4, 32 cm⁻¹, 3.1 km/s, 20 ps, 2.0%. The modes nearest Γ also stand for the longer waves that the mesh misses, so their shares, and those of the lowest frequencies, depend on the mesh.", "It would be 10% higher without four-phonon scattering, the same with one isotope of each element, and 1% lower by relaxation times, which treat every collision as resisting the flow. Tunnelling between modes gives 20% of it, or 0.47 W/(m K), which is left out of the shares of the heat above. Our own correction for the longest sound waves, which phono3py's mesh samples poorly, gives 10% of the conductivity. In grains of 100 nm, whose walls scatter every phonon, it is 2.01 W/(m K), or 85% as much. That includes 0.47 W/(m K) of tunnelling, which was calculated again with the walls' scattering added to the modes' widths. Of the heat in those grains, tunnelling aside, half is carried below 68 cm⁻¹ and nine tenths below 243, and the lowest three branches carry 57%. With tunnelling, the conductivity within such a grain is 2.26 W/(m K) along a, 2.26 along b and 1.49 along c. Tunnelling isn't calculated again for the mean values without four-phonon scattering and with one isotope of each element, but is held at 0.47 W/(m K).", "By the fitted force constants, the lowest optical mode at Γ is 56 cm⁻¹, moving the atoms mostly perpendicular to c, with 100% of its kinetic energy on F; and the lowest mode of the waves that double the cell, at A, is 22 cm⁻¹, with 44% of its kinetic energy on Ba, 32% on Y and 24% on F. Under 40 cm⁻¹ the fit can be off by tens of cm⁻¹, and can hide a weak instability. A mode can be low because its atoms are heavy, so these shares needn't show which atom is held most loosely.", "At 600 K its phonons are strongly damped. Heat then also shifts their frequencies, which is left out, and can change the value by a third or more.", "A separate calculation of its harmonic spectrum, by frozen waves, found no imaginary mode at its own wavevectors.", "The remaining notes are on the crystal's structure and ground state.", "The crystal lies 104 meV per atom above another structure of this formula, one from the Materials Project in space group C2/m."]}, "run_times": {"this_property": ["Drawing of randomly displaced supercells: 2 s on 4 vCPUs (AMD EPYC).", "r²SCAN single point, 66 runs: from 12 s (33 atoms, 4 k-points) to 39 s (44 atoms, 2×2×2 k-mesh) on 4 vCPUs (Intel Xeon), summing to 27 min.", "r²SCAN single point, 18 runs: from 4 s (55 atoms, 6 k-points) to 17 s (55 atoms, 2×2×2 k-mesh) on 16 vCPUs, summing to 2.9 min.", "r²SCAN DFPT permittivity and Born charges with their ground state (11 atoms, 54 k-points, further k-points of its own for the field's response): 19 s on 4 vCPUs (Intel Xeon).", "phono3py and FourPhonon, phonon Boltzmann transport with three-phonon scattering and randomly sampled four-phonon processes, after a fit of force constants to given forces (11 atoms, 729 three-phonon q-points): 2.0 min on 16 vCPUs (AMD EPYC).", "Together these used 3.2 vCPU-hours."]}}